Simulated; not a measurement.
{"formula": "Fr2UCl6", "space_group": "P-3m1", "property": "Bader charges", "method": {"name": "r²SCAN+U (U = 1 eV on uranium), with Bader's analysis of the density", "program": "our DFT code", "known_error": "In our tests on over 100 crystals, our DFT code's and VASP's mean charges of an element differed by 0.01 e in the median, and by about 0.3 e at most, in perchlorates, where our DFT code's match a calculation with all the electrons."}, "notes": ["A Bader charge is not an oxidation state: in a salt it's usually smaller, and in an alloy it also counts how the atoms share the space.", "Our own script averages the atoms' charges, and gives any maximum of the density on a bond between two like atoms of a non-metal or metalloid to those atoms.", "The values leave out spin–orbit coupling.", "The remaining notes are on the crystal's structure and ground state.", "Nearly all the compounds of Fr from which the hull is built are copies of like elements' compounds, so a missing competing phase is likelier than usual.", "The ground state's moments on uranium are the spins alone, without the orbital moments that spin–orbit coupling brings. The real moments on uranium, and their order, may be quite different, or they may vanish.", "In our tests on UO₂, CeO₂ and CeF₃, the gap in r²SCAN+U was about 1 to 3 eV too narrow (against the measured gaps in Chen and Kaltsoyannis, J. Phys. Chem. C 126, 11426, 2022; Lukens et al., Chemical Science, 2023; and Itoh et al., Journal of Luminescence, 2009).", "With spin–orbit coupling a gap in r²SCAN+U is usually too narrow, so it needn't be nearer the real one than the gap without.", "r²SCAN+U can choose the wrong magnetic order, or give one to a crystal that really has none."], "caution": "The crystal's structure or ground state is in some doubt; see the notes after the results.", "structure": {"cell": {"a": 7.623, "c": 6.2}, "sites": [["Fr", "2d", "1/3", "2/3", 0.269], ["U", "1a", 0, 0, 0], ["Cl", "6i", 0.1654, 0.8346, 0.7618]], "relaxed_in": "r²SCAN+U (U = 1 eV on uranium)", "starting_structure": "a guess, made by putting other elements into another crystal's structure, with its cell estimated from like compounds, by learned potentials and a fit to DFT's volumes"}, "values": {"mean_charges_e": {"Fr": 0.9, "U": 2.43, "Cl": -0.7}, "mean_basin_volumes_Å3": {"Fr": 43.4, "U": 18.9, "Cl": 34.3}}, "ground_state": {"method": "r²SCAN+U", "program": "our DFT code", "energy_above_hull_meV_per_atom": 0, "magnetic_order": "ferromagnetic", "kind_of_order_is_decided_in_this_method": false}, "notes_on_the_results": {"notes": ["The remaining notes are on the crystal's structure and ground state.", "The magnetic order is undecided, since the lowest states are too close to rank with confidence.", "The gap depends on the order: in r²SCAN+U and on the same k-points, another state, with opposed spins and no net moment, has a gap that is 0.05 eV wider."]}, "run_times": {"this_property": ["Our DFT code, r²SCAN+U single point with Bader charges (9 atoms, 144 k-points, spin-polarised): 62 s on 4 vCPUs (Intel Xeon)."]}}